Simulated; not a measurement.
{"formula": "ErRh2Ge2", "space_group": "I4/mmm", "property": "optical response and colour of a metal", "method": {"name": "r²SCAN", "program": "our DFT code", "known_error": "In our tests on 21 metals, its reflectance near 633 nm missed the measured one by 4 percentage points in the median, but by 19 to 28 in copper, TiN and AuAl₂, and in an earlier test by 38 in VN."}, "notes": ["The spectrum is that of independent particles, without local fields or spin–orbit coupling. The free electrons' damping isn't calculated, but taken as 0.1 eV. The transitions between bands are smeared by 0.1 eV, and their lifetimes, which would smooth peaks and dips, are left out.", "A reflectance is a flat surface's at normal incidence, and the colour is that of its mirror reflection in daylight. They and ε are means over polarisations. The film is free-standing and has that mean ε, and the sunlight is AM1.5G. The sphere is far smaller than the wavelength, and a value for a range is a mean over photon energy.", "The 4f electrons of Er are held in the core, so every transition from or to them is missing.", "The lowest plasmon is taken as the first energy at which ε₁ rises through zero with an ε₂ under 2, or under 5 if that zero is sharp. The strongest peak of energy loss can lie far higher. Over 8 eV ε₁ often grazes zero, so the plasmon can be many eV wide, and another zero could have counted. Its energy hasn't been tested against measurement.", "The remaining notes are on the crystal's structure and ground state.", "Er is calculated as trivalent, with its 4f electrons held in the core, so their moment and levels are left out. Its PAW file is pslibrary's, regenerated with an added f projector that was set by agreement with VASP."], "structure": {"cell": {"a": 4.092, "c": 10.242}, "sites": [["Er", "2a", 0, 0, 0], ["Rh", "4d", 0, 0.5, 0.25], ["Ge", "4e", 0, 0, 0.3789]], "relaxed_in": "r²SCAN", "starting_structure": "a calculated one from the Materials Project"}, "values": {"unscreened_plasma_energy_of_free_electrons_eV": 4.19, "least_unscreened_plasma_energy_over_polarisations_eV": 3.51, "polarisation_of_plasmon_and_onset": "along c", "lowest_plasmon_eV": 15.43, "interband_onset_eV": null, "reflectance_percent": {"450 nm": 44, "550 nm": 51, "633 nm": 54, "650 nm": 55}, "permittivity_at_633_nm": {"ε1": -0.69, "ε2": 16}, "interband_ε2": {"0.5 eV": 47, "0.75 eV": 39, "1 eV": 31, "1.25 eV": 24, "1.5 eV": 20, "2 eV": 16, "3 eV": 9.5, "5 eV": 7.9}, "plasmonic_quality_−ε1/ε2_at_633_nm": 0.04, "colour_CIELAB": {"L*": 76, "a*": 0, "b*": 7, "C*": 7}, "sunlight_absorbed_by_an_opaque_piece_percent": 44, "daylight_through_a_10_nm_film_percent": 30, "width_of_hyperbolic_range_eV": 0.0, "absorption_of_a_small_sphere_in_water_um2_per_um3": {"400 to 700 nm": 20, "700 to 1350 nm": 5.3}, "mean_interband_ε2_from_800_to_2500_nm": 31}, "ground_state": {"method": "r²SCAN", "program": "our DFT code", "energy_above_hull_meV_per_atom": 0, "magnetic_order_without_4f_moments": "none"}, "notes_on_the_results": {"notes": ["The free electrons' plasma energy is 4.19 eV (3.5 across c and 5.3 along c). The plasmon is given for light polarised along c, where the crystal conducts best. That polarisation's ε₁ first rises through zero at 2.53 eV, but with an ε₂ of 6.4 that is too damped to count as a plasmon. The lowest zero that is sharp, or has little loss, is the plasmon at 15.43 eV.", "For light polarised along c, the ε₂ of the transitions between bands is already over 1 at 0.3 eV, the lowest energy that is looked at, so no onset is given. A clear window, in which it stays under 1 just above the plasmon, is looked for only where the plasmon lies under 5 eV.", "At 633 nm, by axis, ε is 1.9 + 19i across c and −5.9 + 10i along c. Depending on the polarisation, it reflects 52% across c and 58% along c, a contrast of 6 points.", "The absorption of a small sphere of it in water has no strong, clear peak between 0.5 and 5 eV, but rises to 46 μm² per μm³ by 5 eV. The sphere's plasmon needs ε₁ near −3.5 and a small ε₂.", "From 0.62 eV to 2.35 eV, ε₁ is negative for one polarisation and positive for another, and that is the widest of several such stretches. But to count as hyperbolic it has to be larger in size than ε₂ in both, and no such range is 0.05 eV wide. Within that stretch it comes nearest at 0.92 eV, where ε is 15 + 29i across c and −52 + 39i along c."]}, "run_times": {"this_property": ["Our DFT code, r²SCAN single point with independent-particle optics (5 atoms, 864 k-points, 41 empty bands): 4.1 min on 4 vCPUs (AMD EPYC)."]}}